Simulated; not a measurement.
{"formula": "C12H10N4O2", "space_group": "P2_1/c", "property": "spin–orbit splittings at the band edges", "method": {"name": "r²SCAN with spin–orbit coupling", "program": "dft", "known_error": "In our tests on 11 semiconductors with no atom heavier than tellurium, r²SCAN's split-off energies were typically 5% under the measured ones (in Carrier and Wei, arXiv:cond-mat/0403409), while its gaps are usually too narrow, and its spin splittings have had only one test against measurement (Sakano et al., arXiv:1205.3005)."}, "notes": ["The bands, and so the gap, were made self-consistent with spin–orbit coupling, with no atom moved.", "The crystal has an inversion, which with time reversal keeps every level twofold, so no band's spins are split.", "Coordinates of k are in the reciprocal axes of the conventional cell.", "The remaining notes are on the crystal's structure and ground state.", "In a crystal of molecules, the gap in r²SCAN+rVV10 was typically 35 to 45% narrower than by G₀W₀ in our tests."], "caution": "The crystal's structure or ground state is in some doubt; see the notes after the results.", "structure": {"cell": {"a": 3.665, "b": 12.649, "c": 10.913, "beta": 101.64}, "sites": [["C", "4e", 0.0453, 0.0422, 0.4545], ["C", "4e", 0.3002, 0.2343, 0.333], ["C", "4e", 0.318, 0.6195, 0.5071], ["C", "4e", 0.3694, 0.2131, 0.4614], ["C", "4e", 0.4121, 0.6031, 0.6355], ["C", "4e", 0.4296, 0.7119, 0.4582], ["H", "4e", 0.1588, 0.1767, 0.267], ["H", "4e", 0.1636, 0.5606, 0.4456], ["H", "4e", 0.2974, 0.1222, 0.6117], ["H", "4e", 0.3385, 0.531, 0.6789], ["H", "4e", 0.3644, 0.7275, 0.3587], ["O", "4e", 0.0649, 0.534, 0.1588], ["N", "4e", 0.2522, 0.1221, 0.515], ["N", "4e", 0.4035, 0.1752, 0.7869]], "relaxed_in": "r²SCAN+rVV10", "starting_structure": "a measured one from the Crystallography Open Database"}, "values": {"r²SCAN_gap_without_the_coupling_eV": 3.02, "r²SCAN_gap_with_the_coupling_eV": 3.02, "valence_top_at": "near k = (0.22, 0, −0.56)", "conduction_bottom_at": "Γ", "valence_spin_splitting_meV": 0, "valence_spin_splitting_coefficient_α_eV_Å": 0, "conduction_spin_splitting_meV": 0, "conduction_spin_splitting_coefficient_α_eV_Å": 0}, "ground_state": {"method": "r²SCAN+rVV10", "program": "dft", "energy_above_hull_meV_per_atom": 209, "magnetic_order": "none"}, "notes_on_the_results": {"notes": ["Without the coupling, neither edge is a threefold level that lies clear of the other bands, so no split-off energy is given.", "The remaining notes are on the crystal's structure and ground state.", "Its volume ends 8% smaller and its cell's a ends 6% shorter than in the measured structure from which it began. The calculation leaves out thermal and zero-point expansion."]}, "run_times": {"this_property": ["r²SCAN single point, 2 runs (56 atoms): 6 s (20 k-points) and 15 s (80 k-points) on 16 vCPUs (AMD EPYC).", "r²SCAN single point with band energies, 2 runs (56 atoms, 20 k-points): 9 s (bands at 15 k-points) and 17 s (bands at 67 k-points) on 16 vCPUs (AMD EPYC).", "r²SCAN+SOC single point with band energies (56 atoms, 20 k-points, with a search for the band edges over many further k-points): 19 s on 16 vCPUs (AMD EPYC).", "Together these used 18 vCPU-minutes."]}}